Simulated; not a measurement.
{"formula": "Mg3Au2Zn9", "space_group": "Immm", "property": "optical response and colour of a metal", "method": {"name": "r²SCAN", "program": "dft", "known_error": "In our tests on 21 metals, its reflectance near 633 nm missed the measured one by 4 percentage points in the median, but by 19 to 28 in copper, TiN and AuAl₂, and in an earlier test by 38 in VN."}, "notes": ["The spectrum is that of independent particles, without local fields or spin–orbit coupling. The free electrons' damping isn't calculated, but taken as 0.1 eV. The transitions between bands are smeared by 0.1 eV, and their lifetimes, which would smooth peaks and dips, are left out.", "A reflectance is a flat surface's at normal incidence, and the colour is that of its mirror reflection in daylight. They and ε are means over polarisations. The film is free-standing and has that mean ε, and the sunlight is AM1.5G. The sphere is far smaller than the wavelength, and a value for a range is a mean over photon energy. The dip is the lowest clear local minimum from 390 to 750 nm, and its place is only rough.", "The lowest plasmon is taken as the first energy at which ε₁ rises through zero with an ε₂ under 2, or under 5 if that zero is sharp. The strongest peak of energy loss can lie far higher. Over 8 eV ε₁ often grazes zero, so the plasmon can be many eV wide, and another zero could have counted. Its energy hasn't been tested against measurement."], "values": {"unscreened_plasma_energy_of_free_electrons_eV": 6.28, "least_unscreened_plasma_energy_over_polarisations_eV": 5.94, "polarisation_of_plasmon_and_onset": "along a", "lowest_plasmon_eV": 11.97, "interband_onset_eV": null, "reflectance_percent": {"450 nm": 72, "550 nm": 75, "633 nm": 76, "650 nm": 76}, "permittivity_at_633_nm": {"ε1": -21, "ε2": 22}, "dip_in_reflectance": {"wavelength_nm": 480, "reflectance_percent": 70}, "interband_ε2": {"0.5 eV": 132, "0.75 eV": 86, "1 eV": 50, "1.25 eV": 32, "1.5 eV": 27, "2 eV": 21, "3 eV": 11, "5 eV": 2.6}, "plasmonic_quality_−ε1/ε2_at_633_nm": 0.95, "colour_CIELAB": {"L*": 89, "a*": 1, "b*": 2, "C*": 3}, "sunlight_absorbed_by_an_opaque_piece_percent": 22, "daylight_through_a_10_nm_film_percent": 19, "width_of_hyperbolic_range_eV": 0.0, "absorption_of_a_small_sphere_in_water_um2_per_um3": {"400 to 700 nm": 11, "700 to 1350 nm": 2.5}, "mean_interband_ε2_from_800_to_2500_nm": 59}, "structure": {"cell": {"a": 4.24, "b": 8.666, "c": 12.714}, "sites": [["Mg", "2a", 0, 0, 0], ["Mg", "4i", 0, 0, 0.3125], ["Au", "4h", 0, 0.2106, 0.5], ["Zn", "2d", 0.5, 0, 0.5], ["Zn", "8l", 0, 0.269, 0.1252], ["Zn", "8l", 0, 0.3562, 0.3146]], "relaxed_in": "r²SCAN", "starting_structure": "a guess, made by putting other elements into a known structure and scaling its cell"}, "ground_state": {"method": "r²SCAN", "program": "dft", "energy_above_hull_meV_per_atom": 90, "magnetic_order": "none"}, "notes_on_the_results": {"notes": ["The free electrons' plasma energy is 6.28 eV (6.9 along a, 5.9 along b and 5.9 along c). The plasmon is given for light polarised along a, where the crystal conducts best. With the transitions between bands, the lowest plasmon lies at 11.97 eV, where that polarisation's ε₁ rises through zero and ε₂, with the free electrons' part, is 0.98.", "For light polarised along a, the ε₂ of the transitions between bands is already over 1 at 0.3 eV, the lowest energy that is looked at, so no onset is given. A clear window, in which it stays under 1 just above the plasmon, is looked for only where the plasmon lies under 5 eV.", "At 633 nm, depending on the polarisation, it reflects 76% along a, 78% along b and 74% along c, a contrast of 4 points.", "The absorption of a small sphere of it in water has no strong, clear peak between 0.5 and 5 eV, but rises to 180 μm² per μm³ by 5 eV. The sphere's plasmon needs ε₁ near −3.5 and a small ε₂."]}, "run_times": {"this_property": ["r²SCAN single point with independent-particle optics (14 atoms, 288 k-points, 144-point k-mesh for the optics, 161 bands, k·p interpolation between the k-points): 3.7 min on 4 vCPUs (Intel Xeon)."]}}